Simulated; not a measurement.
{"formula": "TlAuBr6", "space_group": "P-1", "property": "effective masses", "method": {"name": "r²SCAN+rVV10 without spin–orbit coupling or phonons, as the bare bands' conductivity masses, averaged over each edge's carriers at 300 K", "program": "The DFT code and BoltzTraP2 26.3.1"}, "notes": ["A carrier's mass is the harmonic mean over directions.", "The distance to the next band is the least at one k-point, among the states within 0.1 eV of the edge.", "Spin–orbit coupling on its heavy atoms can change the masses markedly.", "Coordinates of k are in the reciprocal axes of the conventional cell.", "The remaining notes are on the crystal's structure and ground state.", "In our tests on compounds of Rh, Ir, Pd, Pt or Au with oxygen or a halogen, the gap in r²SCAN+rVV10 was typically 30 to 50% narrower than HSE06's, which may itself be too wide."], "caution": "Some of these results are doubtful; see the notes after them.", "values": {"electron_mass_mₑ": 0.94, "electron_masses_by_direction_mₑ": {"at 5° from [01−1]": 0.41, "at 7° from [111]": 1.5, "at 22° from the normal to the bc plane": 9.0}, "electron_mass_within_layers_mₑ": 1.1, "electron_density_of_states_mass_mₑ": 2.4, "effective_density_of_conduction_states_at_300_K_per_cm3": 9.5e+19, "conduction_bottom_at": "near k = (0.25, 0.36, 0.37)", "distance_to_the_next_conduction_band_eV": 0.59, "hole_mass_mₑ": 3.4, "hole_masses_by_direction_mₑ": {"at 3° from a": 1.6, "at 16° from [011]": 5.5, "at 9° from [01−1]": 11}, "hole_mass_within_layers_mₑ": 2.7, "hole_density_of_states_mass_mₑ": 5.9, "effective_density_of_valence_states_at_300_K_per_cm3": 3.6e+20, "valence_top_at": "zone-boundary point k = (0.5, 0, 0.5)", "distance_to_the_next_valence_band_eV": 0.03}, "structure": {"cell": {"a": 5.97, "b": 7.262, "c": 6.633, "alpha": 68.25, "beta": 72.52, "gamma": 81.96}, "sites": [["Tl", "1a", 0, 0, 0], ["Au", "1e", 0.5, 0.5, 0], ["Br", "2i", 0.0884, 0.7963, 0.3695], ["Br", "2i", 0.2632, 0.3807, 0.8298], ["Br", "2i", 0.4373, 0.8372, 0.7535]], "relaxed_in": "r²SCAN+rVV10", "starting_structure": "a calculated one from the Alexandria database"}, "ground_state": {"method": "r²SCAN+rVV10", "program": "dft", "energy_above_hull_meV_per_atom": 33, "magnetic_order": "none"}, "notes_on_the_results": {"notes": ["HSE06 puts the valence top near k = (−0.18, 0.05, 0.27), so the holes' masses may differ from these.", "A check of the slopes at some points suggests that the interpolation makes the holes about 8% too heavy."], "on_the_method": {"known_error": "We have no test on bands as narrow as its holes', whose masses depend strongly on the functional, and whose real carriers often hop as small polarons."}}, "run_times": {"this_property": ["r²SCAN+rVV10 single point with band energies, 5 runs (8 atoms, 36 k-points): from 5 s (bands at 294 k-points) to 45 s (bands at 320 k-points) on 16 vCPUs, summing to 71 s.", "r²SCAN+rVV10 single point with band energies (8 atoms, 36 k-points, bands at 1 k-point): 12 s on 4 vCPUs (Intel Xeon).", "BoltzTraP2, band interpolation and Boltzmann transport (8 atoms, 6 bands, 640 irreducible k-points): 10 s on 4 vCPUs (Intel Xeon).", "Together these used 20 vCPU-minutes."]}}